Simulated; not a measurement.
{"formula": "La3Cu3Sb4", "space_group": "I-43d", "property": "infrared spectrum", "method": {"name": "r²SCAN, from the harmonic vibrations at Γ and the Born charges", "program": "dft", "known_error": "In our tests of r²SCAN on 200 measured infrared and Raman lines of 41 crystals, half of the frequencies were within 1.6% and nine in ten within 7%, soft ones worst, but no intensity was compared with a measurement."}, "notes": ["By symmetry, the optical modes are A1 + 4E, seen in Raman spectra alone; 8T2, seen in both Raman and infrared spectra; and 3A2 + 7T1, seen in neither.", "Only a few kinds of bond are examined in naming a mode's motion, so it may also stretch others.", "The lines are at their harmonic, transverse frequencies. Stability away from Γ wasn't calculated. Intensities are areas, averaged over directions and for a mole of the formula as it's written. A relative one has the largest as 100, and is null where symmetry forbids the line. Only the main shares of the kinetic energy are given.", "The values leave out spin–orbit coupling."], "caution": "The crystal's structure or ground state is in some doubt; see the notes after the results.", "structure": {"cell": {"a": 9.888}, "sites": [["La", "12a", 0.375, 0, 0.25], ["Cu", "12b", 0.875, 0, 0.25], ["Sb", "16c", 0.0779, 0.0779, 0.0779]], "relaxed_in": "r²SCAN", "starting_structure": "a calculated one from the Materials Project"}, "values": {"infrared_active_lines": 8, "strongest_line_cm-1": 133, "its_intensity_km_per_mol": 928, "total_intensity_km_per_mol": 1322, "highest_polar_longitudinal_frequency_cm-1": 170, "lines": [{"frequency_cm-1": 73, "symmetry": "A2", "relative_intensity": null, "raman_active": false, "kinetic_energy": "La 63%, Sb 24%"}, {"frequency_cm-1": 78, "symmetry": "E", "relative_intensity": null, "raman_active": true, "kinetic_energy": "La 84%"}, {"frequency_cm-1": 81, "symmetry": "T2", "relative_intensity": 12, "raman_active": true, "kinetic_energy": "La 54%, Cu 31%, Sb 16%"}, {"frequency_cm-1": 88, "symmetry": "T1", "relative_intensity": null, "raman_active": false, "kinetic_energy": "La 60%, Cu 28%"}, {"frequency_cm-1": 93, "symmetry": "T1", "relative_intensity": null, "raman_active": false, "kinetic_energy": "Sb 59%, La 40%"}, {"frequency_cm-1": 97, "symmetry": "T2", "relative_intensity": 1, "raman_active": true, "kinetic_energy": "La 69%, Sb 18%"}, {"frequency_cm-1": 97, "symmetry": "E", "relative_intensity": null, "raman_active": true, "kinetic_energy": "Sb 54%, Cu 38%"}, {"frequency_cm-1": 100, "symmetry": "A1", "relative_intensity": null, "raman_active": true, "kinetic_energy": "Sb 100%"}, {"frequency_cm-1": 103, "symmetry": "T2", "relative_intensity": 2, "raman_active": true, "kinetic_energy": "Cu 45%, Sb 42%"}, {"frequency_cm-1": 104, "symmetry": "T1", "relative_intensity": null, "raman_active": false, "kinetic_energy": "Sb 70%, Cu 28%"}, {"frequency_cm-1": 107, "symmetry": "T2", "relative_intensity": 1, "raman_active": true, "kinetic_energy": "Sb 81%"}, {"frequency_cm-1": 121, "symmetry": "T1", "relative_intensity": null, "raman_active": false, "kinetic_energy": "Sb 57%, Cu 35%"}, {"frequency_cm-1": 131, "symmetry": "A2", "relative_intensity": null, "raman_active": false, "kinetic_energy": "Sb 71%, La 29%"}, {"frequency_cm-1": 133, "symmetry": "T2", "relative_intensity": 100, "raman_active": true, "kinetic_energy": "La 58%, Sb 30%"}, {"frequency_cm-1": 136, "symmetry": "E", "relative_intensity": null, "raman_active": true, "kinetic_energy": "Sb 92%"}, {"frequency_cm-1": 141, "symmetry": "T1", "relative_intensity": null, "raman_active": false, "kinetic_energy": "Cu 65%, Sb 31%", "motion": "stretches Cu–Sb"}, {"frequency_cm-1": 148, "symmetry": "A2", "relative_intensity": null, "raman_active": false, "kinetic_energy": "Cu 87%", "motion": "stretches Cu–Sb"}, {"frequency_cm-1": 148, "symmetry": "T1", "relative_intensity": null, "raman_active": false, "kinetic_energy": "La 58%, Sb 41%"}, {"frequency_cm-1": 148, "symmetry": "T2", "relative_intensity": 3, "raman_active": true, "kinetic_energy": "Cu 64%, Sb 27%", "motion": "stretches Cu–Sb"}, {"frequency_cm-1": 154, "symmetry": "T2", "relative_intensity": 2, "raman_active": true, "kinetic_energy": "Cu 60%, La 27%", "motion": "stretches Cu–Sb"}, {"frequency_cm-1": 157, "symmetry": "T1", "relative_intensity": null, "raman_active": false, "kinetic_energy": "Cu 41%, Sb 30%, La 29%", "motion": "stretches Cu–Sb"}, {"frequency_cm-1": 167, "symmetry": "E", "relative_intensity": null, "raman_active": true, "kinetic_energy": "Cu 57%, Sb 43%", "motion": "stretches Cu–Sb"}, {"frequency_cm-1": 167, "symmetry": "T2", "relative_intensity": 21, "raman_active": true, "kinetic_energy": "Cu 53%, Sb 29%, La 18%", "motion": "stretches Cu–Sb"}]}, "ground_state": {"method": "r²SCAN", "program": "dft", "energy_above_hull_meV_per_atom": 0, "magnetic_order": "none"}, "notes_on_the_results": {"notes": ["The Born charges, as means over directions and each element's atoms, are 3.36 for La, −0.17 for Cu and −2.39 for Sb. A line's dipole needn't follow from the mean Born charges, since their principal values run from −0.42 to 0.32 for Cu. A flat surface's strongest phonon polariton, at which the permittivity is −1, lies at 142 cm⁻¹.", "The remaining notes are on the crystal's structure and ground state.", "The ground state's band edges weren't searched for again with spin–orbit coupling, so its gap with that may be too wide.", "In r²SCAN, a gap as narrow as this crystal's is often half the real one, or less."]}, "run_times": {"this_property": ["r²SCAN DFPT Γ-point phonons, permittivity and Born charges with their ground state (20 atoms, 5×5×5 k-mesh, further k-points of its own for the field's response): 5.7 min on 16 vCPUs (AMD EPYC)."]}}